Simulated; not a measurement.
{"formula": "Eu3Ni13B2", "space_group": "P6/mmm", "property": "electric field gradients and quadrupole couplings", "method": {"name": "r²SCAN", "program": "our DFT code", "known_error": "In our tests on 74 crystals, none a known magnet or with a U, 83 quadrupole couplings lay typically 10% from the measured ones, but small ones can be far off, and in four salts with nearly degenerate d orbitals Fe's Mössbauer splittings were mostly 1.6 to 3 times too large."}, "notes": ["The gradients are for atoms at rest. Vzz is the tensor's principal value of largest size. A coupling is the size of eQVzz/h, for the isotope's tabulated quadrupole moment Q (Stone, IAEA, INDC(NDS)-0833, 2021). A site's number counts its element's sites in the structure's order.", "Spin–orbit coupling is left out, which can move the gradients at and beside Eu. In our tests it moved some heavy elements' by next to nothing, and Bi's in Bi₂Se₃ by over half.", "We haven't compared a gradient at Eu with measurement, so the known error doesn't cover it.", "The gradients are those of the magnetic state, whose order, uneven filling of the orbitals or slight distortion can give a site a gradient or an asymmetry that the structure's symmetry forbids. Where it makes a site's atoms differ, the largest is given. An NQR line leaves out the hyperfine field of that order, which would split it.", "The remaining notes are on the crystal's structure and ground state.", "r²SCAN puts Eu's filled 4f levels too high, which narrows the gap of a compound of divalent Eu or closes it, and its volume can be 5% too small. It also binds trivalent Eu too weakly, by about 0.6 eV for each Eu atom beyond its usual error, in our test against measurement.", "r²SCAN can give a metal moments that are too large, or that the real one lacks, and can choose the wrong order."], "caution": "Some of these results are doubtful; see the notes after them.", "values": {"sites": {"Eu1": {"Vzz_1e21_V_per_m2": 20.4, "asymmetry": 0.0, "isotope": "151Eu", "quadrupole_coupling_size_MHz": 445, "highest_NQR_line_MHz": 133}, "Eu2": {"Vzz_1e21_V_per_m2": 6.47, "asymmetry": 0.0, "isotope": "151Eu", "quadrupole_coupling_size_MHz": 141, "highest_NQR_line_MHz": 42.4}, "Ni1": {"Vzz_1e21_V_per_m2": -1.41, "asymmetry": 0.25, "isotope": "61Ni", "quadrupole_coupling_size_MHz": 5.52, "highest_NQR_line_MHz": 2.79}, "Ni2": {"Vzz_1e21_V_per_m2": -0.93, "asymmetry": 0.0, "isotope": "61Ni", "quadrupole_coupling_size_MHz": 3.65, "highest_NQR_line_MHz": 1.82}, "Ni3": {"Vzz_1e21_V_per_m2": -3.1, "asymmetry": 0.23, "isotope": "61Ni", "quadrupole_coupling_size_MHz": 12.1, "highest_NQR_line_MHz": 6.13}, "B": {"Vzz_1e21_V_per_m2": -0.53, "asymmetry": 0.0, "Vzz_axis": "along c", "isotope": "11B", "quadrupole_coupling_size_MHz": 0.515, "highest_NQR_line_MHz": 0.258}}}, "structure": {"cell": {"a": 5.007, "c": 10.714}, "sites": [["Eu", "1a", 0, 0, 0], ["Eu", "2e", 0, 0, 0.3259], ["Ni", "3g", 0.5, 0, 0.5], ["Ni", "4h", "1/3", "2/3", 0.3194], ["Ni", "6i", 0.5, 0, 0.132], ["B", "2c", "1/3", "2/3", 0]], "relaxed_in": "r²SCAN", "starting_structure": "a calculated one from the Open Quantum Materials Database"}, "ground_state": {"method": "r²SCAN", "program": "our DFT code", "energy_above_hull_meV_per_atom": 3, "magnetic_order": "ferrimagnetic"}, "notes_on_the_results": {"notes": ["By Löwdin's projections, B's p orbital along the axis of Vzz holds 1.00 electrons, and the two across it 0.88 each on average. These counts move charge from anions to cations, so they compare only between sites with like neighbours, and to about 0.03 electron. In our tests an imbalance of under 0.2 electron followed the gradient poorly.", "The gradient at Ni1, Ni2 and Ni3 is less sure than the known error says. In our repeats of gradients over 0.3 × 10²¹ V/m² that passed our other checks, our DFT code's and VASP's sizes differed by over a quarter at 17 of 48 sites of Ni and 12 of 44 of Ir, against 4% of all others.", "At Eu1, Eu2, Ni1, Ni2 and Ni3, a coarser mesh of k-points may change the gradient by up to a quarter, or by 0.04 × 10²¹ V/m² where it is small."]}, "run_times": {"this_property": ["Our DFT code, r²SCAN single point with electric field gradients, 2 runs (18 atoms, spin-polarised): 67 s (500 k-points) and 98 s (1,014 k-points) on 16 vCPUs (AMD EPYC).", "Our DFT code, r²SCAN single point (18 atoms, 500 k-points, spin-polarised): 85 s on 16 vCPUs (AMD EPYC).", "Together these used 67 vCPU-minutes."]}}